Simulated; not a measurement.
{"formula": "Cs2NiCo3F12", "space_group": "C2/m", "property": "relaxed structure and formation energy", "method": {"name": "r²SCAN+U (U = 2.4 eV on Ni and 2.3 eV on Co)", "program": "dft", "known_error": "On oxides and halides with a U in our tests, it missed measured formation enthalpies by 0.03 eV per atom and volumes by 1% on average. Its competing phases and elements may have used any of our builds. Put on one zero, their energies agreed within 0.13 meV per atom in nine of ten, but about one magnetic run in fifty ended in another state."}, "notes": ["A learned potential took the relaxation's first steps, and DFT finished it. No distortion of lower symmetry was looked for, except any that an order of spins or orbitals brings, so the crystal may be unstable against one.", "The hull is built from a list of measured and predicted phases of these elements, in the same method. Most of those were relaxed by a learned potential and then loosely by DFT, which in a few left the potential's cell as it was.", "The energies of the metals with a U, and of O₂, F₂ and Cl₂, each have a shift that is fitted to measured formation enthalpies.", "In our tests on fluorides of Cr and Co, the method favoured the metal's higher valence by about 0.2 eV per metal atom, which bears on the energy above the hull.", "A label such as Co1 counts that element's sites, in the structure's order.", "The formation energy is relative to bcc Cs, Ni's fitted energy, Co's fitted energy and F₂'s fitted energy.", "In our tests on five chlorides and bromides, the gap in r²SCAN with a U was up to 1.5 eV too narrow. We have tested no fluoride, whose gap may be several eV too narrow.", "r²SCAN+U can choose the wrong magnetic order, or give one to a crystal that really has none.", "With a U, an order of the d orbitals can distort a crystal far more than it really does."], "caution": "Some of these results are doubtful; see the notes after them.", "values": {"formation_energy_eV_per_atom": -2.484, "band_gap_eV": 0.61, "gap_is_direct": false, "least_direct_gap_eV": 0.97, "density_g_per_cm3": 4.4, "volume_Å3_per_atom": 15.3, "magnetic_order": "ferrimagnetic", "kind_of_order_is_decided_in_this_method": true, "net_moment_μB_per_formula_unit": 3.0, "dimensions_of_bonding": 3, "is_polar": false, "nearest_neighbours_Å": {"Co–F": 1.89, "Ni–F": 1.97, "Cs–F": 3.07}, "neighbours": {"Cs": "18 F (6 at 3.07 to 3.21 and 12 at 3.60 to 3.77 Å)", "Ni": "6 F (2 at 1.97 and 4 at 2.00 Å) [NiF₆ octahedron]", "Co1": "6 F (2 at 1.97 and 4 at 2.04 Å) [CoF₆ octahedron, angles 87 to 93°]", "Co2": "6 F (2 at 1.89, 2 at 1.90 and 2 at 1.96 Å) [CoF₆ octahedron, angles 87 to 93°]", "F1 and F3": "1 Ni at 1.97 to 2.00 Å, 1 Co at 1.90 to 1.97 Å (Ni–F–Co 135 to 138°) and 1 Cs at 3.07 to 3.15 Å", "F2": "2 Co at 1.96 Å (137° apart) and 1 Cs at 3.21 Å", "F4": "2 Co at 1.89 and 2.04 Å (137° apart) and 2 Cs at 3.19 and 3.60 Å"}, "shortest_distances_of_other_pairs_Å": {"Ni–Co": 3.64, "Co–Co": 3.66}}, "structure": {"cell": {"a": 12.59, "b": 7.32, "c": 7.297, "beta": 125}, "sites": [["Cs", "4i", 0.3699, 0, 0.6245], ["Ni", "2a", 0, 0, 0], ["Co", "2c", 0, 0, 0.5], ["Co", "4e", 0.25, 0.25, 0], ["F", "4i", 0.0728, 0, 0.3219], ["F", "4i", 0.319, 0, 0.0694], ["F", "8j", 0.1266, 0.1975, 0.0642], ["F", "8j", 0.1326, 0.1972, 0.6924]], "relaxed_in": "r²SCAN+U (U = 2.4 eV on Ni and 2.3 eV on Co)", "before_relaxation": {"source": "a calculated one from the Alexandria database", "space_group": "R-3m", "cell": {"a": 7.393, "c": 17.899}, "sites": [["Cs", "6c", 0, 0, 0.3742], ["Ni", "3a", 0, 0, 0], ["Co", "9d", 0.5, 0, 0.5], ["F", "18h", 0.1297, 0.8703, 0.1896], ["F", "18h", 0.1325, 0.8675, 0.9381]]}}, "notes_on_the_results": {"notes": ["The crystal's relaxation began in space group R-3m with 18 atoms in the primitive cell, and didn't keep that symmetry.", "Through its 6 F, Ni shares corners with 6 Co. Through its 6 F, each Co shares corners with 2 Ni and 4 Co (Co–F–Co 137°). That count leaves out Cs.", "No other structure of this formula was found to lie lower.", "Occupations of the d shells' natural orbitals, out of 1 for each spin, with U = 2.3 eV on Co and 2.4 eV on Ni: Ni, majority 1.00 × 3, 0.99 × 2 and minority 1.00 × 3, 0.11, 0.10; Co2, majority 1.00 × 3, 0.99 × 2 and minority 1.00, 0.30, 0.22, 0.11 × 2; Co1, majority 1.00 × 3, 0.98 × 2 and minority 1.00 × 2, 0.10, 0.08, 0.04.", "The electrons with a U may settle in several states, and this is the lowest that a search found in this cell. The orbitals with a U have less symmetry than the starting structure, and the atoms were free to follow.", "The band gap runs from the top of the valence bands at the zone-boundary point k = (1, 0, −0.5) in the majority spin to the bottom of the conduction bands at Γ in the other. The least direct gap within one spin lies at the zone-boundary point k = (1, 0, 0). Here k is in the reciprocal axes of the conventional cell."]}, "run_times": {"relaxation_and_ground_state": ["The learned potential PET-OMat, first guess at the structure, which DFT may not use (18 atoms): 10 s on 4 vCPUs (Intel Xeon).", "r²SCAN+U single point (18 atoms, 50 k-points, spin-polarised): 69 s on 4 vCPUs (Intel Xeon).", "r²SCAN+U search for the lowest filling of the orbitals, 3 runs (18 atoms, 2×2×2 k-mesh, spin-polarised, light settings): 34 s to 23 min each on 4 vCPUs (Intel Xeon), summing to 37 min.", "r²SCAN+U single point, 7 runs (18 atoms): from 21 s (24 k-points, spin-polarised, light settings) to 81 s (48 k-points, spin-polarised) on 4 vCPUs (Intel Xeon), summing to 5.2 min.", "r²SCAN+U single point, 17 runs (spin-polarised): from 15 s (18 atoms, 4×4×4 k-mesh, light settings) to 2.6 min (36 atoms, 36 k-points, light settings) on 16 vCPUs (Intel Xeon), summing to 12 min.", "r²SCAN+U relaxation, 6 runs (18 atoms, spin-polarised): from 23 s (5×5×5 k-mesh, 2 steps) to 1.7 min (5×5×5 k-mesh, 13 steps) on 16 vCPUs, summing to 6.0 min.", "r²SCAN+U single point with band energies, 3 runs (18 atoms, 5×5×5 k-mesh, spin-polarised): from 23 s (bands at 10 k-points) to 43 s (bands at 145 k-points) on 16 vCPUs (Intel Xeon), summing to 1.7 min.", "Together these used 8.2 vCPU-hours."]}}